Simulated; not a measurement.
{"formula": "C12H10BrNO", "space_group": "P-1", "property": "refractive index and optical absorption", "method": {"name": "r²SCAN+rVV10 by independent particles, moved to HSE06's gap, without excitons, local fields, phonons or spin–orbit coupling", "program": "dft", "known_error": "In our tests on three crystals of molecules or rare-gas atoms the refractive index was 6 to 9% too high, partly because their relaxed cells are denser than the measured ones."}, "notes": ["Local fields, which are strong in a molecule or a molecular ion, would lower the index most along its bonds, and can halve the birefringence, though they hardly changed a carbonate's.", "The onsets rest on HSE06's gap, which is too narrow in such crystals, and leave out excitons, which lower a real edge and so take back much of that error, or reverse it. In our two tests, that gap lay 0.3 and 0.4 eV above the measured edge of absorption.", "Coordinates of k are in the reciprocal axes of the conventional cell.", "The remaining notes are on the crystal's structure and ground state.", "In a crystal of molecules, the gap in r²SCAN+rVV10 was typically 35 to 45% narrower than by G₀W₀ in our tests."], "structure": {"cell": {"a": 7.884, "b": 8.202, "c": 9.013, "alpha": 96.19, "beta": 100.78, "gamma": 111.38}, "sites": [["C", "2i", 0.0867, 0.4469, 0.3121], ["C", "2i", 0.1215, 0.7576, 0.3235], ["C", "2i", 0.1357, 0.6053, 0.2503], ["C", "2i", 0.1742, 0.9111, 0.2627], ["C", "2i", 0.1996, 0.6071, 0.1154], ["C", "2i", 0.2373, 0.9151, 0.127], ["C", "2i", 0.2486, 0.7608, 0.0547], ["C", "2i", 0.2592, 0.0679, 0.9085], ["C", "2i", 0.2913, 0.0794, 0.0629], ["C", "2i", 0.3006, 0.2173, 0.8248], ["C", "2i", 0.305, 0.1695, 0.6603], ["C", "2i", 0.3757, 0.2535, 0.1726], ["H", "2i", 0.0689, 0.7536, 0.4265], ["H", "2i", 0.1635, 0.0289, 0.32], ["H", "2i", 0.1729, 0.0588, 0.5997], ["H", "2i", 0.196, 0.9363, 0.8356], ["H", "2i", 0.2117, 0.4902, 0.0582], ["H", "2i", 0.2777, 0.2726, 0.2361], ["H", "2i", 0.2995, 0.7615, 0.9509], ["H", "2i", 0.3262, 0.2841, 0.6044], ["H", "2i", 0.4158, 0.1202, 0.6545], ["H", "2i", 0.434, 0.3667, 0.1192], ["O", "2i", 0.3258, 0.3692, 0.8818], ["N", "2i", 0.0502, 0.3152, 0.3587], ["Br", "2i", 0.4106, 0.7341, 0.6648]], "relaxed_in": "r²SCAN+rVV10", "starting_structure": "a measured one from the Crystallography Open Database"}, "values": {"refractive_index_at_long_wavelengths": 1.82, "electronic_permittivity": 3.3, "refractive_index_at_589_nm": 1.89, "refractive_index_at_589_nm_by_polarisation": {"at 18° from a": 1.61, "at 46° from c": 1.82, "at 41° from b": 2.18}, "birefringence_at_long_wavelengths": 0.463, "birefringence_at_589_nm": 0.566, "abbe_number": 15, "onset_of_direct_absorption_at_1_per_μm_eV": 3.71, "onset_above_band_gap_eV": 0.21, "onset_of_direct_absorption_at_10_per_μm_eV": 3.95, "direct_absorption_at_589_nm_per_μm": 0, "efficiency_of_an_ideal_solar_cell_0.5_μm_thick_by_direct_absorption_percent": 0.5}, "ground_state": {"method": "r²SCAN+rVV10", "program": "dft", "energy_above_hull_meV_per_atom": 287, "magnetic_order": "none"}, "notes_on_the_results": {"notes": ["Every transition is moved up by 1.03 eV, which makes the least direct gap 3.64 eV, as in HSE06. The band gap in HSE06 is 3.50 eV, and without phonons nothing is absorbed between the two.", "The transition across r²SCAN+rVV10's least direct gap, at the zone-boundary point k = (−0.5, 0.5, 0.5), is forbidden or nearly so: its Kane energy 2|p|²/m is under 0.01 eV. The first transition at that point whose mean Kane energy is 1 eV or more lies 0.38 eV higher.", "Some polarisation reaches 1 per μm at 3.68 eV, and at 4.14 eV all of them do, a spread of 0.46 eV. The first polarisation lies at 18° from b and the last at 33° from a, 76° apart. In between, the strongest absorption falls back to 1.4 per μm, at 3.86 eV.", "Up to 11 eV, the mean ε₂, smoothed by 0.1 eV, has 5 peaks, of which the lowest in energy and the most prominent are 7.5 at 4.3 eV, 2.0 at 5.9 eV, 2.6 at 6.8 eV and 2.8 at 9.3 eV.", "The remaining notes are on the crystal's structure and ground state.", "Its volume ends 8% smaller than in the measured structure from which it began. The calculation leaves out thermal and zero-point expansion."]}, "run_times": {"this_property": ["HSE06 single point with band energies, 2 runs (50 atoms, 3×3×3 k-mesh): 21 s (bands at 1 k-point) and 22 s (bands at 7 k-points) on 32 vCPUs (AMD EPYC).", "r²SCAN+rVV10 single point with independent-particle optics (50 atoms, 36 k-points, 201 bands, k·p interpolation between the k-points): 34 s on 16 vCPUs (AMD EPYC).", "r²SCAN+rVV10 single point with independent-particle optics (50 atoms, 36 k-points, 1 k-point for the optics, 71 empty bands): 27 s on 16 vCPUs (Intel Xeon).", "Together these used 39 vCPU-minutes."]}}